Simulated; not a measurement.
{"material": "amorphous SiO₂/largely crystalline HfO₂ with an oxide layer of 50% Sc and 50% W", "family": "dipole layers between amorphous silica and largely crystalline hafnia", "design": {"dopant": "W", "codopant": "Sc", "share": 50}, "added_cations_1e14_per_cm2": {"Sc": 3.63, "W": 3.63}, "method": "Learned potentials made this structure. NEP89 quenched the two films, and PET-MAD relaxed them, and then, with every mass set to 25 u, melted the middle of the stack at 5000 K, held it at 3200 K for 4.5 ps, cooled it to 1400 K in 9 ps and then to 100 K, and relaxed it. r²SCAN at 500 eV (PAW, Γ point, dipole correction) then relaxed it for up to 12 steps, towards 0.12 eV/Å. Atoms tagged 0 stayed where the potentials put them, and those tagged 2 moved as one body. The undoped stacks' and crystalline oxides' values were calculated beforehand in the DFT code, with the same PAW files. A threshold shift is the vacuum step of a blank, which is the same stack with a layer of HfO₂, less this stack's.", "check_against_measurements": "This method missed its check: for six elements, differences between mean shifts were 0.32 V off, where 0.25 was allowed and predicting no change gives 0.44. That supports a large change's direction, and not its size. The other quantities are unchecked. Measured with Sc alone, in other stacks: −0.05 V for a whole film of its oxide, with fixed charge taken out (Adachi et al., ECS Transactions 11(4), 157, 2007). No measured shift was compared for W.", "limits": "There is no silicon channel, gate metal or fixed charge, and the layer was put at the interface by hand. The potentials have no explicit long-range electrostatics. PET-MAD's energies favour large dipoles more than r²SCAN's do, so it probably exaggerates differences between layers. The slab's free faces can set its gap. The melt's height is fixed by an assumed volume for each oxide, which the added thickness mostly repeats.", "note": "This is one small glass. Its step scatters from glass to glass by 0.6 to 1.2 V, depending on the layer, so only the mean of many is a prediction. A state's shares are as the DFT code divides it among the atoms, and another division would give other shares.", "zero_of_the_shifts": "The blank only adds HfO₂ to HfO₂, which should shift nothing, yet its vacuum step lies 0.26 ± 0.05 V from that of the stack with no layer, for an unknown cause. So the zero of these shifts is unsure by about that much, and those from the blank were mostly more negative than the measured ones. This layer's mean shift is negative from the blank and positive from the stack with no layer, so the calculation doesn't show which way it moves a threshold.", "threshold_shift_of_all_cells_V": {"mean": -0.121, "standard_error": 0.074, "cells": 128, "mean_from_the_stack_with_no_layer": 0.144}, "r2SCAN": {"vacuum_step_hafnia_less_silica_eV": -0.76, "slab_gap_eV": 2.958, "highest_filled_state_shares": {"O": 0.95, "Si": 0.0, "Hf": 0.04, "W": 0.0, "Sc": 0.01}, "lowest_empty_state_shares": {"O": 0.34, "Si": 0.0, "Hf": 0.01, "W": 0.6, "Sc": 0.04}, "threshold_shift_V": -1.062, "largest_force_left_eV_per_angstrom": 0.117, "dopants": {"Sc": {"effective_coordination_number": 5.53, "oxygen_bond_angstrom": 2.111, "share_of_its_oxygens_on_Si": 0.14, "share_of_its_oxygens_on_Hf": 0.57}, "W": {"effective_coordination_number": 4.5, "oxygen_bond_angstrom": 1.836, "share_of_its_oxygens_on_Si": 0.06, "share_of_its_oxygens_on_Hf": 0.41}}, "Si_O_Si_bridges": 46, "oxygens_on_one_Si": 4, "O_O_bonds": 0}, "structure_from_the_learned_potentials": {"cell_angstrom": [10.5, 10.5, 30.0], "elements": "O O Si O O O O O O Si Si Si Si O O Si O Si O O O Si Si O O Si O O Si O O O O Si O Si Si O O Si O O O O O O O O Si O O O Si O O O O Si Si Si Si O Si Si O O O O O Si O O Hf O O Hf O Hf Hf O O O Hf Hf O O Hf O Hf O Hf O O O Hf O Hf O O O O O Hf O O O O O O O O O O O O O O O O Hf O O Hf Hf O O O Hf O O Hf Hf O O O Hf O O Hf Hf O Hf Hf Hf W O O Sc O Sc O O O O O O O O O Sc W O O O O W O W Sc O", "tags": "11001001010010001110111011101010100111100110100101100101011000010011101021212121212121112222221211111221222211121111211111121122221122221221212211111111111111111111111111", "positions_angstrom": [[0.492, 2.956, 12.558], [6.878, 5.782, 11.714], [0.344, 5.976, 6.357], [9.718, 9.804, 5.546], [4.349, 1.949, 10.212], [4.152, 6.838, 8.044], [7.251, 0.693, 5.43], [9.263, 4.612, 11.383], [0.529, 8.757, 7.664], [6.787, 10.001, 11.528], [0.458, 9.596, 9.037], [3.5, 6.407, 6.617], [5.348, 5.35, 12.002], [6.832, 5.11, 6.907], [0.654, 3.058, 8.089], [5.507, 4.121, 6.776], [6.838, 10.283, 9.93], [9.444, 8.723, 11.363], [7.925, 5.622, 9.31], [6.113, 8.684, 8.05], [2.368, 0.442, 11.548], [5.227, 3.302, 9.929], [8.284, 5.793, 10.893], [4.323, 5.068, 6.16], [0.328, 9.089, 12.164], [1.788, 9.438, 11.542], [5.072, 4.762, 13.482], [5.189, 3.599, 8.284], [0.596, 2.101, 9.345], [5.562, 2.706, 5.904], [6.531, 3.036, 10.955], [8.28, 10.356, 7.633], [6.323, 0.813, 12.305], [6.818, 10.139, 8.317], [4.544, 0.043, 5.514], [1.898, 3.296, 13.254], [2.988, 1.849, 11.08], [5.7, 8.927, 12.04], [9.601, 9.278, 9.847], [5.759, 1.071, 6.067], [3.595, 9.379, 7.664], [4.413, 6.688, 12.234], [6.397, 2.755, 13.902], [9.48, 6.137, 7.287], [1.901, 2.545, 10.138], [8.721, 3.647, 7.638], [3.735, 7.748, 5.655], [1.67, 9.066, 9.966], [0.486, 8.895, 6.03], [8.49, 2.355, 12.524], [9.081, 7.154, 11.252], [1.92, 6.02, 6.835], [4.563, 8.34, 8.468], [4.985, 0.326, 18.554], [1.916, 9.595, 5.586], [4.673, 4.643, 10.691], [0.292, 7.362, 5.461], [4.356, 8.189, 11.624], [6.885, 2.308, 12.426], [8.717, 0.44, 6.162], [3.476, 9.358, 6.036], [0.119, 4.393, 5.878], [10.071, 3.192, 6.873], [9.648, 3.079, 11.696], [9.642, 1.796, 6.16], [0.574, 0.648, 8.66], [4.312, 8.38, 10.041], [1.927, 2.505, 14.693], [9.815, 2.272, 10.299], [8.234, 5.179, 7.774], [8.234, 9.524, 12.044], [5.866, 0.78, 7.663], [6.663, 5.954, 23.043], [9.937, 3.395, 19.378], [4.914, 7.068, 22.752], [6.629, 6.999, 19.15], [6.662, 4.581, 24.515], [3.334, 6.93, 19.266], [1.416, 3.291, 24.143], [1.425, 0.45, 18.932], [3.165, 4.582, 24.514], [8.267, 2.604, 17.761], [8.414, 8.541, 24.139], [5.076, 4.436, 20.446], [1.417, 9.796, 22.556], [5.103, 5.636, 18.847], [10.052, 6.995, 19.485], [9.998, 0.587, 20.748], [3.163, 5.954, 23.041], [3.163, 9.831, 24.515], [10.164, 0.708, 23.039], [10.164, 4.584, 24.516], [3.164, 2.141, 24.57], [6.664, 7.391, 24.568], [9.078, 4.383, 17.3], [1.415, 4.545, 22.559], [6.603, 1.83, 18.729], [10.01, 5.737, 20.954], [5.137, 6.258, 15.548], [5.702, 2.278, 16.736], [4.565, 9.026, 15.401], [8.412, 4.546, 22.56], [8.414, 3.29, 24.143], [7.578, 4.594, 16.045], [10.164, 2.142, 24.567], [3.163, 7.39, 24.566], [4.914, 1.819, 22.753], [10.164, 7.394, 24.567], [10.07, 10.346, 17.223], [1.044, 10.46, 14.797], [6.947, 3.196, 20.17], [8.412, 9.795, 22.555], [7.035, 7.41, 17.124], [10.13, 8.574, 20.811], [2.564, 6.311, 17.51], [8.268, 5.504, 18.847], [8.413, 7.07, 22.752], [3.39, 5.63, 20.796], [10.018, 7.996, 16.304], [3.233, 1.47, 18.883], [3.191, 8.52, 20.647], [6.726, 5.695, 20.899], [8.586, 4.297, 20.5], [6.664, 0.705, 23.043], [8.064, 0.3, 18.771], [3.25, 0.55, 20.767], [10.163, 9.834, 24.509], [1.415, 8.541, 24.139], [4.914, 9.792, 22.558], [1.415, 1.822, 22.752], [8.35, 9.706, 20.492], [5.831, 3.918, 15.378], [4.915, 4.543, 22.557], [6.665, 2.141, 24.569], [6.664, 9.832, 24.514], [4.914, 8.538, 24.142], [6.652, 8.43, 20.642], [8.414, 1.822, 22.752], [3.164, 0.705, 23.043], [1.4, 9.56, 20.457], [1.414, 7.071, 22.751], [4.969, 9.614, 20.411], [10.163, 5.956, 23.043], [4.915, 3.29, 24.141], [5.995, 7.894, 15.63], [8.494, 8.195, 18.964], [2.946, 8.61, 12.292], [8.455, 9.13, 17.12], [6.784, 9.812, 16.302], [3.444, 5.911, 14.263], [0.536, 4.406, 16.157], [7.03, 7.863, 14.279], [10.483, 6.056, 17.74], [1.758, 6.911, 15.044], [3.163, 2.693, 12.433], [6.576, 0.498, 20.85], [3.567, 4.193, 15.761], [4.654, 2.734, 19.505], [2.102, 4.86, 13.41], [9.928, 1.459, 18.752], [1.977, 3.406, 16.346], [2.435, 3.22, 18.103], [1.352, 7.843, 19.14], [1.961, 8.955, 16.904], [3.031, 0.923, 16.789], [1.17, 7.272, 16.659], [4.919, 8.154, 18.857], [1.23, 0.163, 16.465], [5.057, 0.284, 16.393], [0.647, 1.971, 16.848]]}, "structure_after_r2SCAN": {"cell_angstrom": [10.5, 10.5, 30.0], "elements": "O O Si O O O O O O Si Si Si Si O O Si O Si O O O Si Si O O Si O O Si O O O O Si O Si Si O O Si O O O O O O O O Si O O O Si O O O O Si Si Si Si O Si Si O O O O O Si O O Hf O O Hf O Hf Hf O O O Hf Hf O O Hf O Hf O Hf O O O Hf O Hf O O O O O Hf O O O O O O O O O O O O O O O O Hf O O Hf Hf O O O Hf O O Hf Hf O O O Hf O O Hf Hf O Hf Hf Hf W O O Sc O Sc O O O O O O O O O Sc W O O O O W O W Sc O", "tags": "11001001010010001110111011101010100111100110100101100101011000010011101021212121212121112222221211111221222211121111211111121122221122221221212211111111111111111111111111", "positions_angstrom": [[0.569, 3.157, 12.504], [6.89, 5.845, 11.682], [0.344, 5.976, 6.357], [9.718, 9.804, 5.546], [4.42, 1.958, 10.241], [4.152, 6.838, 8.044], [7.251, 0.693, 5.43], [9.281, 4.674, 11.305], [0.529, 8.757, 7.664], [6.796, 10.129, 11.531], [0.458, 9.596, 9.037], [3.5, 6.407, 6.617], [5.349, 5.442, 11.928], [6.832, 5.11, 6.907], [0.654, 3.058, 8.089], [5.507, 4.121, 6.776], [6.83, 10.343, 9.921], [9.436, 8.782, 11.363], [7.919, 5.676, 9.288], [6.113, 8.684, 8.05], [2.383, 0.51, 11.574], [5.267, 3.325, 9.927], [8.291, 5.856, 10.865], [4.323, 5.068, 6.16], [0.317, 9.157, 12.167], [1.779, 9.514, 11.562], [5.051, 4.919, 13.418], [5.189, 3.599, 8.284], [0.638, 2.099, 9.339], [5.562, 2.706, 5.904], [6.602, 3.113, 10.916], [8.28, 10.356, 7.633], [6.39, 0.953, 12.325], [6.818, 10.139, 8.317], [4.544, 0.043, 5.514], [1.984, 3.559, 13.145], [3.033, 1.896, 11.075], [5.651, 9.111, 12.031], [9.599, 9.282, 9.831], [5.759, 1.071, 6.067], [3.595, 9.379, 7.664], [4.456, 6.803, 12.117], [6.492, 3.0, 13.857], [9.48, 6.137, 7.287], [1.978, 2.542, 10.066], [8.721, 3.647, 7.638], [3.735, 7.748, 5.655], [1.671, 9.116, 9.99], [0.486, 8.895, 6.03], [8.572, 2.443, 12.523], [9.067, 7.216, 11.262], [1.92, 6.02, 6.835], [4.563, 8.34, 8.468], [5.066, 0.865, 18.39], [1.916, 9.595, 5.586], [4.693, 4.679, 10.649], [0.292, 7.362, 5.461], [4.357, 8.316, 11.591], [6.965, 2.446, 12.421], [8.717, 0.44, 6.162], [3.476, 9.358, 6.036], [0.119, 4.393, 5.878], [10.071, 3.192, 6.873], [9.71, 3.168, 11.671], [9.642, 1.796, 6.16], [0.574, 0.648, 8.66], [4.297, 8.474, 10.018], [2.042, 2.907, 14.637], [9.885, 2.289, 10.32], [8.234, 5.179, 7.774], [8.243, 9.629, 12.007], [5.866, 0.78, 7.663], [6.786, 6.583, 22.835], [9.997, 3.99, 19.119], [5.037, 7.697, 22.544], [6.747, 7.566, 18.966], [6.785, 5.21, 24.307], [3.455, 7.506, 19.065], [1.539, 3.92, 23.935], [1.544, 0.95, 18.732], [3.288, 5.211, 24.306], [8.329, 3.118, 17.581], [8.537, 9.17, 23.931], [5.199, 5.012, 20.247], [1.54, 10.425, 22.348], [5.225, 6.192, 18.644], [10.185, 7.583, 19.273], [10.092, 1.201, 20.537], [3.286, 6.583, 22.832], [3.286, 10.46, 24.307], [10.287, 1.337, 22.831], [10.287, 5.213, 24.308], [3.287, 2.77, 24.362], [6.787, 8.02, 24.36], [9.168, 4.894, 17.131], [1.538, 5.174, 22.351], [6.705, 2.358, 18.606], [10.12, 6.337, 20.74], [5.215, 6.732, 15.292], [5.766, 2.768, 16.625], [4.629, 9.516, 15.266], [8.535, 5.175, 22.352], [8.537, 3.919, 23.934], [7.661, 5.051, 15.855], [10.287, 2.772, 24.359], [3.286, 8.019, 24.357], [5.037, 2.448, 22.544], [10.287, 8.023, 24.359], [10.18, 10.836, 17.05], [1.065, 10.957, 14.622], [7.051, 3.801, 19.972], [8.535, 10.424, 22.347], [7.112, 7.913, 16.933], [10.24, 9.169, 20.605], [2.685, 6.91, 17.289], [8.368, 6.072, 18.627], [8.536, 7.699, 22.543], [3.52, 6.229, 20.595], [10.096, 8.492, 16.105], [3.335, 2.026, 18.725], [3.334, 9.096, 20.466], [6.851, 6.292, 20.694], [8.69, 4.905, 20.296], [6.787, 1.334, 22.834], [8.17, 0.827, 18.559], [3.351, 1.137, 20.591], [10.286, 10.463, 24.3], [1.538, 9.17, 23.931], [5.037, 10.421, 22.35], [1.538, 2.451, 22.544], [8.475, 10.273, 20.287], [5.936, 4.303, 15.258], [5.038, 5.172, 22.349], [6.788, 2.77, 24.36], [6.788, 10.461, 24.306], [5.038, 9.167, 23.933], [6.773, 9.023, 20.452], [8.537, 2.45, 22.543], [3.287, 1.334, 22.835], [1.533, 10.114, 20.272], [1.537, 7.7, 22.542], [5.087, 10.182, 20.219], [10.286, 6.585, 22.835], [5.038, 3.919, 23.933], [6.05, 8.367, 15.464], [8.6, 8.747, 18.761], [2.948, 8.676, 12.294], [8.539, 9.668, 16.915], [6.836, 10.311, 16.153], [3.472, 6.224, 14.13], [0.571, 4.883, 15.954], [7.125, 8.379, 14.145], [10.631, 6.583, 17.563], [1.777, 7.291, 14.793], [3.202, 2.818, 12.371], [6.691, 1.112, 20.622], [3.607, 4.685, 15.666], [4.741, 3.305, 19.333], [2.205, 5.126, 13.191], [10.019, 2.006, 18.554], [2.013, 3.897, 16.234], [2.455, 3.754, 17.99], [1.494, 8.402, 18.997], [2.025, 9.437, 16.658], [3.107, 1.454, 16.632], [1.24, 7.742, 16.404], [5.042, 8.721, 18.659], [1.328, 0.659, 16.283], [5.133, 0.779, 16.237], [0.701, 2.471, 16.717]]}, "run_times": ["melt and quench of 2 cells with the learned potential PET-MAD, 64 runs (170 atoms): 4,254 to 5,451 s each on 4 vCPUs (AMD EPYC).", "r²SCAN relaxation, 128 runs (170 atoms): 150 to 1,060 s each on 16 vCPUs (AMD EPYC, Intel Xeon).", "HSE06 single point, 4 runs (170 atoms): 448 to 1,343 s each on 16 vCPUs (AMD EPYC, Intel Xeon)."]}